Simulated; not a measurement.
{"formula": "Ti2Fe2Co2InGa", "space_group": "P-4m2", "property": "magnetic ground state among collinear orders", "method": {"name": "r²SCAN", "program": "dft", "known_error": "On metals of V to Ni other than oxides and halides in our tests, it told rightly whether a magnet has a net moment or is an antiferromagnet in 82 of 96, made strong magnets' net moments 14% too large on average, and gave moments to 13 of 22 that have no magnetic order. Its competing phases and elements may have used any of our builds. Put on one zero, their energies agreed within 0.13 meV per atom in nine of ten, but about one magnetic run in fifty ended in another state."}, "notes": ["The moments are spins alone, and a site's is that within a sphere whose radius is about 0.4 of its atom's shortest bond.", "r²SCAN puts the magnetic metals Cr, Fe and Co too low in energy beside many of their compounds, so one that has been made can seem unstable, most of all where that element is among its competing phases.", "Plain r²SCAN's moments in the antiferromagnetic metals that we tested were about right where the measured ones are large, but 1 to 2 μB too high where those are about 2 μB or less. Plain r²SCAN also gives moments, small or large, to many metals that have no magnetic order."], "caution": "Some of these results are doubtful; see the notes after them.", "values": {"magnetic_order": "antiferromagnetic", "kind_of_order_is_decided_in_this_method": true, "net_moment_μB_per_formula_unit": 0.0, "site_moments_μB": {"Fe": [2.18, -2.18], "Co": [1.27, -1.27]}, "list_of_orders": [{"order": "the ground state's order (spins opposed in all of the Co–Fe pairs at 2.80 Å, none at 3.02 Å and all at 3.09 Å)", "energy_meV_per_magnetic_atom": -93}, {"order": "spins opposed in none of the Co–Fe pairs at 2.80 Å, none at 3.02 Å and all at 3.09 Å", "energy_meV_per_magnetic_atom": -37}, {"order": "Co opposed to Fe (spins opposed in all of the Co–Fe pairs at 2.80 Å, all at 3.02 Å and all at 3.09 Å) (1.2 μB on Fe)", "energy_meV_per_magnetic_atom": -35}, {"order": "spins opposed in all of the Co–Fe pairs at 2.80 Å, none at 3.02 Å and none at 3.09 Å", "energy_meV_per_magnetic_atom": -32}, {"order": "parallel spins on Fe and Co with Ti1 and Ti2 opposed", "energy_meV_per_magnetic_atom": 0}]}, "structure": {"cell": {"a": 4.274, "c": 5.884}, "sites": [["Ti", "1a", 0, 0, 0], ["Ti", "1c", 0.5, 0.5, 0.5], ["Fe", "2g", 0, 0.5, 0.2617], ["Co", "2g", 0, 0.5, 0.7367], ["In", "1b", 0.5, 0.5, 0], ["Ga", "1d", 0, 0, 0.5]], "relaxed_in": "r²SCAN", "starting_structure": "a calculated one from the Open Quantum Materials Database"}, "ground_state": {"method": "r²SCAN", "program": "dft", "energy_above_hull_meV_per_atom": 137}, "notes_on_the_results": {"notes": ["By their coarse meshes of k-points, the list's energies can be several meV off.", "Spins are opposed in all of the Co–Fe pairs at 2.80 Å and in none at 3.02 Å. The spins form alternating (001) layers, 2.8 to 3.1 Å apart.", "This is the lowest state found from 26 collinear starts. The list's distances and energies, per Fe or Co atom, are from rougher runs with fewer k-points, on one structure close to the final one. With the two compared states relaxed and with the full k-points, this state lies 84 meV per Fe or Co atom below the state whose large Fe and Co spins are parallel. The list leaves out further states, from +25 up."]}}